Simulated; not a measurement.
{"formula": "Y2FeCuC", "space_group": "P4/mmm", "property": "Bader charges", "method": {"name": "r²SCAN, with Bader's analysis of the density", "program": "our DFT code", "known_error": "In our tests on over 100 crystals, our DFT code's and VASP's mean charges of an element differed by 0.01 e in the median, and by about 0.3 e at most, in perchlorates, where our DFT code's match a calculation with all the electrons."}, "notes": ["A Bader charge is not an oxidation state: in a salt it's usually smaller, and in an alloy it also counts how the atoms share the space.", "Our own script averages the atoms' charges, and gives any maximum of the density on a bond between two like atoms of a non-metal or metalloid to those atoms.", "Electrons between the atoms, as in an electride, count as an atom's unless the density has a maximum there.", "The remaining notes are on the crystal's structure and ground state.", "r²SCAN puts the magnetic metals Cr, Fe and Co too low in energy beside many of their compounds, so one that has been made can seem unstable, most of all where that element is among its competing phases.", "r²SCAN can give a metal moments that are too large, or that the real one lacks, and can choose the wrong order."], "values": {"mean_charges_e": {"Y": 1.66, "Fe": -0.1, "Cu": -1.37, "C": -1.86}, "mean_basin_volumes_Å3": {"Y": 15.8, "Fe": 17.8, "Cu": 26.5, "C": 14.2}}, "structure": {"cell": {"a": 4.939, "c": 3.695}, "sites": [["Y", "2e", 0, 0.5, 0.5], ["Fe", "1a", 0, 0, 0], ["Cu", "1c", 0.5, 0.5, 0], ["C", "1b", 0, 0, 0.5]], "relaxed_in": "r²SCAN", "starting_structure": "a calculated one from the Alexandria database"}, "ground_state": {"method": "r²SCAN", "program": "our DFT code", "energy_above_hull_meV_per_atom": 26, "magnetic_order": "antiferromagnetic"}, "run_times": {"this_property": ["Our DFT code, r²SCAN single point with Bader charges (10 atoms, 490 k-points, spin-polarised): 16 s on 16 vCPUs (AMD EPYC)."]}}